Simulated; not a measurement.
{"material": "amorphous Si₄₆N₃₄C₂₀ at 2.736 g/cm³", "nominal_atomic_percent": {"C": 20.0, "N": 34.0, "Si": 46.0}, "how_its_cells_were_made": "Learned potentials (NEPs) cooled 6 melts of about 100 atoms (starting temperature 4000 to 4600 K) at 8.7 to 160 K/ps, at the stated density. Of several coolings of each, the amorphous one of lowest energy was annealed by the learned potential PET-MAD. The amorphous ones were 6 from the NEP fitted to PBEsol. VASP, in r²SCAN+rVV10 without spin, then relaxed each glass's atoms at 0 K. Springs hindered gas molecules from forming while it was hot. The density is an input. So fast a quench leaves far more dangling bonds than a real film has, and the composition may really crystallise or unmix.", "cell": "Number 3 of 6. One cell's values scatter about the glass's.", "atoms_in_the_cell": {"C": 20, "N": 34, "Si": 46}, "structure": {"method": "A learned potential's quench, last relaxed in r²SCAN+rVV10 by our DFT code.", "cubic_cell_side_angstrom": 10.682, "positions_angstrom": {"C": [[9.89, 5.52, 10.53], [8.37, 8.04, 9.71], [0.13, 3.14, 4.2], [9.05, 2.91, 9.8], [6.28, 9.39, 7.89], [4.7, 3.41, 9.17], [9.87, 5.82, 2.91], [7.28, 6.49, 6.88], [4.81, 4.43, 8.01], [2.52, 6.53, 7.66], [3.86, 8.34, 5.85], [0.53, 8.35, 9.5], [2.74, 0.75, 5.67], [7.61, 2.18, 3.91], [7.9, 3.7, 6.86], [2.17, 3.52, 6.44], [0.84, 9.13, 6.23], [6.89, 5.22, 4.13], [10.23, 6.26, 7.48], [5.04, 3.54, 2.24]], "N": [[3.28, 2.62, 0.5], [9.33, 8.94, 1.92], [7.77, 4.09, 1.44], [5.69, 0.03, 4.79], [6.98, 1.33, 0.95], [5.12, 7.32, 8.6], [5.21, 2.89, 5.46], [3.99, 5.33, 5.04], [3.27, 8.49, 0.81], [9.3, 0.45, 5.05], [4.74, 0.9, 7.36], [1.26, 9.82, 1.44], [0.6, 3.79, 1.19], [9.25, 9.84, 7.64], [2.35, 2.31, 3.15], [3.83, 5.67, 10.53], [7.22, 5.35, 9.37], [3.27, 9.33, 3.63], [4.91, 0.51, 10.0], [10.44, 1.64, 7.37], [7.54, 1.07, 8.6], [3.11, 9.44, 8.17], [6.35, 9.11, 1.25], [8.97, 7.69, 4.8], [7.65, 7.04, 2.06], [6.21, 8.1, 4.1], [10.28, 1.24, 2.41], [4.7, 6.57, 2.37], [9.46, 0.01, 10.58], [2.36, 1.42, 8.69], [0.92, 3.9, 8.76], [4.23, 0.43, 1.89], [1.59, 6.69, 1.25], [1.1, 6.38, 5.12]], "Si": [[10.65, 3.85, 10.21], [10.3, 10.42, 1.5], [6.03, 7.73, 2.42], [1.84, 2.42, 4.89], [2.49, 9.57, 5.22], [9.21, 7.6, 3.07], [5.61, 0.1, 0.87], [4.58, 8.61, 7.59], [3.09, 0.39, 7.55], [7.97, 8.39, 0.84], [8.22, 4.54, 10.43], [8.91, 5.34, 6.54], [6.81, 2.74, 2.09], [1.31, 2.5, 7.83], [9.89, 6.87, 9.3], [4.05, 5.99, 8.78], [0.75, 2.65, 2.49], [8.26, 1.31, 10.37], [1.21, 5.17, 7.53], [4.06, 4.02, 6.3], [9.61, 9.43, 9.33], [3.41, 6.78, 1.12], [4.89, 9.13, 4.55], [3.73, 2.16, 2.09], [7.67, 10.39, 7.31], [3.77, 1.96, 9.67], [9.49, 1.79, 3.92], [1.73, 8.37, 7.99], [5.02, 5.14, 3.48], [10.27, 0.0, 6.5], [6.9, 7.61, 8.47], [3.01, 9.8, 1.98], [4.69, 1.21, 5.66], [10.53, 5.07, 4.54], [7.23, 6.95, 5.09], [4.35, 4.01, 0.19], [0.25, 5.54, 1.38], [10.55, 7.48, 5.87], [5.8, 0.38, 8.59], [7.45, 0.58, 5.06], [6.93, 3.48, 5.14], [2.93, 6.61, 5.72], [1.51, 8.34, 0.5], [8.81, 2.42, 7.98], [8.04, 5.33, 2.6], [6.66, 4.88, 7.85]]}}, "density": {"method": "It's an input.", "g_per_cm3": 2.74}, "pressure": {"method": "The static pressure at that density, in r²SCAN+rVV10 by our DFT code.", "known_error": "It was within 1.5 GPa of VASP's in 19 films. It depends on the quench, and isn't a prediction of a deposited film's stress.", "caution": "Some of these results are doubtful; see the notes after them.", "gpa": -14.3, "notes_on_the_results": {"caution": ["At this density the quenched network is strongly stretched, so the values below aren't those of a film that is free of stress."]}}, "thermal_conductivity": {"method": "Calculated by the harmonic theory of Allen and Feldman, in r²SCAN+rVV10 without spin, by our plane-wave PAW DFT code. That relaxed the cell's atoms again at its volume, to 0.003 eV/Å, and found its force constants by perturbation theory, at 500 eV and the k-point (¼, ¼, ¼). They were interpolated to 4×4×4 wavevectors, with the long-ranged forces of the Born charges. A mode's diffusivity sums its couplings to the others by the heat flux, and we gave that sum's delta function a Gaussian's standard deviation of 1.7 meV, which is four spacings of the lower half of the modes. The modes have Bose–Einstein statistics, and the structure is frozen at every temperature. Anharmonicity, the long free paths of sound waves, any electrons' heat and a film's interfaces are left out.", "known_error": "It failed its check, and can read far too low. For 17 films of silicon nitride, silicon and carbon at room temperature, it gave a median 0.7 of the measured value, and 0.4 to 1.0 for eight in ten. It told them apart no better than one constant does. Hydrogenated silicon came out at a third of the measured value, and a bulk diamond-like carbon at under a tenth. Three carbon films read 0.8 to 1.5 at room temperature, and 0.4 to 0.9 at 100 K.", "cautions": ["Some of these results are doubtful; see the notes after them."], "at_300_k_w_per_m_k": 1.4, "along_x_y_and_z_at_300_k_w_per_m_k": [1.38, 1.43, 1.37], "by_temperature_w_per_m_k": {"100 K": 0.543, "150 K": 0.863, "200 K": 1.1, "250 K": 1.27, "300 K": 1.4, "400 K": 1.55, "500 K": 1.65, "600 K": 1.7}, "notes_on_the_results": {"cautions": ["In this cell, halving or doubling the Gaussian changes the value at 300 K by 13%.", "In this cell, halving or doubling the Gaussian changes the value at 100 K by 27%."]}}, "dielectric_response": {"method": "Perturbation theory in r²SCAN+rVV10 by our DFT code, on a shifted 2×2×2 mesh, with the ions' part from the harmonic modes at Γ. One soft mode can dominate that part in a cell.", "known_error": "These weren't checked against measurements, and defect levels in a quenched cell's gap can inflate them. In 16 cells the electronic constant was a median 7% above that of a method in VASP, and the static one 11%.", "electronic_dielectric_constant": 5.62, "static_dielectric_constant": 10.5, "mean_born_charges_e": {"C": -2.31, "N": -2.71, "Si": 3.0}}, "run_times": ["r²SCAN+rVV10 relaxation, perturbation theory with a field and Allen–Feldman sums in our DFT code (100 atoms): 632 s on 16 vCPUs (AMD EPYC)."]}